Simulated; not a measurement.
{"material": "rutile TiO₂ with 2 Sc for Ti and 1 O vacancy in 8 formula units, in the lowest arrangement found, as a (110) film clamped to the lattice of RuO₂", "wanted": "its permittivity, soft modes and gap, as a capacitor's dielectric", "series": ["rutile TiO₂ with 2 M for Ti and 1 O vacancy in 8 formula units, in the lowest arrangement found, as a (110) film clamped to the lattice of RuO₂: M changes", "rutile TiO₂ with 2 Sc for Ti and 1 O vacancy in 8 formula units, in the lowest arrangement found, as a (hkl) film clamped to the lattice of RuO₂: the film's plane changes", "rutile TiO₂ with 2 Sc for Ti and 1 O vacancy in 8 formula units, in the lowest arrangement found, as a (110) film clamped to the lattice of an electrode: the electrode changes"], "method": "Plane-wave PAW DFT in VASP 6.6.1 (a patched build, r10), at 0 K and without spin, in a neutral periodic cell, Ti₆Sc₂O₁₅. It has a cutoff of 600 eV, mostly the GW potentials, a correction for Pulay stress, and 16 k-points, moved a quarter of a step off Γ. The learned potential PET-MAD relaxed all 16 distinct arrangements of the added and missing atoms, and the film keeps the stress-free cell's. It then searched for distortions from 33 shaken starts, and PBEsol relaxed its lowest minimum. The arrangements had two searches, of which the second and longer favoured symmetric ones, and replaced the first only if PBEsol put it 3 meV per formula unit lower. As the cell repeats, its added Sc atoms form endless sheets of sites under 4.7 Å apart. Each functional relaxed the atoms and the lattice itself, and went on downhill wherever a vibration at Γ was unstable, alone or with a strain, whose stiffness was taken from the learned potential. So only distortions with this cell's period were tried. The film is a bulk cell with no surfaces, which can stretch and shear out of its plane. Its strain is counted from the stress-free cell's lattice in the same functional, with the shear that its dopants' order gives it, and is positive in tension. The electrode gives only its lattice, which is relaxed in that functional without spin. The misfit is between the two crystals' lattices, each averaged to its ideal phase's symmetry. Force constants are by central differences: along all 66 directions in PBEsol, and along the soft and polar ones (12 in r²SCAN+rVV10 and 12 in the LDA) in the others, with PBEsol's between the rest. Optical permittivities and Born charges are by perturbation theory, which VASP doesn't have for meta-GGAs. So each permittivity that is labelled r²SCAN+rVV10 has that functional's structure and forces, but PBEsol's optical part and Born charges on that structure. For fields of 1 MV/cm, the atoms are relaxed at fixed strain under the field's forces on their zero-field Born charges, with the symmetry that the field leaves. Gaps are on a finer mesh through Γ. A hybrid's is for the r²SCAN+rVV10 structure, as PBEsol's gap there plus the hybrid's change from it on a coarse mesh. The dielectric-dependent hybrid is PBE0 with its share of exact exchange set to 1 over PBEsol's mean optical permittivity there.", "definitions": "Permittivities are relative and at fixed strain, for one domain with classical ions at 0 K, and have no part from moving walls, hopping defects or carriers. a, b and c are the conventional axes of the ideal rutile structure, as this cell deforms them. Where it shears them, values along a, b and c are along the three perpendicular directions that lie nearest to them. A mean is a third of the trace. A numerical range is for every force constant being 0.1 eV/Å² stiffer or softer, and a permittivity is given as over a value where a direction that carries a dipole is too flat to resolve. The permittivity between two fields is the change in electric displacement over the change in field, each applied to the relaxed cell. An axis's soft mode is the lowest transverse vibration that gives at least a tenth of the ions' permittivity along it, or else the one that gives most. Where several give about a tenth, a slight change in the forces can change which that is. Even with no strain, a film's plane can split equal vibrations, and so their share. A negative frequency is an imaginary one. A polar distortion is one that allows a polarisation which the ions on their ideal sites wouldn't, and may be only a dopant's off-centring. Shifts are from the nearest ideal sites, less the anions' mean shift. Their polarisation has no part from the electrons, and includes that of the atoms that move around a dopant or vacancy, which isn't ferroelectricity. Space groups hold within 0.012 Å, and coordinations are Hoppe's effective ones. A cell's framework is the bonds of the cations on Ti's sites, up to 1.3 times each one's mean length. The cell counts as its phase while it keeps most of the ideal framework's bonds, gains few others, and keeps roughly its shape, so it may be tilted, distorted, or rebuilt around a dopant.", "known_errors": ["Against measurements, where the first method is judged by marks that were set beforehand. In these checks alone, a cell with any polar distortion counts as having a 1/ε of 0, since none of the measured crystals is ferroelectric.", "1/ε of rutile, anatase, SnO₂ and GeO₂ at room temperature, in r²SCAN+rVV10, PBEsol and the LDA: 7 values are off by a mean 27%, 31% and 21%, or with signs −23%, −31% and −19% (mark 20%). That misses.", "1/ε of rutile, titanates and BaZrO₃ under 50 K, in r²SCAN+rVV10, PBEsol and the LDA: 6 values are off by a mean 32%, 49% and 31%, or with signs −27%, −49% and −2.7% (mark 20%). That misses.", "1/ε between undoped oxides or their axes, in r²SCAN+rVV10, PBEsol and the LDA: 20 changes are off by 23%, 24% and 26% of their mean size (mark 50%); the sign is right in 20, 20 and 20 of 20 (mark 80%). That passes. Scored again afterwards, with each polar cell's own permittivity: 20 changes are off by 24%, 26% and 26% of their mean size; the sign is right in 20, 19 and 20 of 20.", "1/ε with doping or alloying, in rutile, perovskites and MgO, where Al in rutile has only a sign, in r²SCAN+rVV10, PBEsol and the LDA: 7 changes are off by 132%, 122% and 136% of their mean size (mark 50%); the sign is right in 8, 5 and 7 of 10 (mark 80%). That misses. Scored again afterwards, with each polar cell's own permittivity: 7 changes are off by 62%, 72% and 63% of their mean size; the sign is right in 8, 6 and 7 of 10.", "Anatase's soft mode under strain, with no measurement on strained rutile, in r²SCAN+rVV10, PBEsol and the LDA: 3 changes are off by 113%, 121% and 62% of their mean size (mark 50%); the sign is right in 3, 3 and 3 of 3 (mark 100%). That misses.", "SrTiO₃'s permittivity between ±1 MV/cm at room temperature, from a fit that is probably extrapolated, and which of two directions in rutile a field lowers more, in r²SCAN+rVV10, PBEsol and the LDA: 1 value is off by 39%, 54% and 17%, or with signs 39%, 54% and 17% (mark 30%); the sign is right in 1, 1 and 1 of 1 (mark 100%). That misses.", "Undoped oxides' soft modes at room temperature, in r²SCAN+rVV10, PBEsol and the LDA: 11 values are off by a mean 17%, 27% and 15%, or with signs −14%, −27% and −9% (mark 15%). That misses.", "Lattice constants from rutile to RuO₂, IrO₂ and SnO₂, in r²SCAN+rVV10, PBEsol and the LDA: 6 changes are off by 10%, 17% and 16% of their mean size (mark 20%); the sign is right in 6, 6 and 6 of 6 (mark 100%). That passes.", "Undoped oxides' lattice constants at room temperature, in r²SCAN+rVV10, PBEsol and the LDA: 12 values are off by a mean 0.2%, 0.3% and 1.2%, or with signs −0.2%, −0.3% and −1.2% (mark 0.5%). That passes.", "Undoped oxides' optical permittivity, which for the first method is PBEsol's on its structure, in r²SCAN+rVV10, PBEsol and the LDA: 7 values are off by a mean 15%, 16% and 15%, or with signs 15%, 16% and 15% (mark 10%). That misses.", "Undoped oxides' gaps, mostly optical ones, in HSE06, the dielectric-dependent hybrid, r²SCAN+rVV10, PBEsol and the LDA: 18 values are off by a mean 8%, 6%, 29%, 42% and 40%, or with signs −2.6%, 3.0%, −29%, −42% and −40% (mark 10%); 11 changes are off by 38%, 20%, 38%, 48% and 43% of their mean size (mark 50%); the sign is right in 10, 11, 10, 9 and 10 of 11 (mark 80%). That passes.", "Undoped rutile TiO₂ is much too soft here. Its permittivity in r²SCAN+rVV10 is about 270 along a and 440 along c, against a measured 90 and 167 at room temperature, and 115 and 251 at 4 K (Samara and Peercy). So it probably turns polar too readily with strain or dopants. In PBEsol even the stress-free crystal distorts, by its vibration at (½, ½, ¼), which the real one doesn't.", "A ferroelectric cell's permittivity is that of one frozen domain. So a dopant or strain that makes it more polar can lower it here, and yet raise it at room temperature, by bringing the Curie point nearer. No such permittivity has a check against measurements.", "A finer k-mesh moved a soft mode's force constant by up to 0.1 eV/Å² in rutile, anatase and SrTiO₃, which is about 3% of a permittivity of 100, and 30% of one of 1,000. Equivalent axes can differ by as much. Four cases were repeated whole on finer meshes, which moved their gaps by under 1%.", "In the first 63 repeats in Quantum ESPRESSO, with other potentials, PBEsol's 1/ε differed by a median 3%. Soft crystals differed more: KTaO₃'s permittivity was about 330 here and 2,500 there, and BaO's 109 and 75.", "A doped cell is one arrangement, and not an average over them. So the arrangement, and the cell's shape, can decide the sign of a change, and of a trend with the share.", "The learned potential slightly favours polar forms. Of the first 135 cells that were searched again from another seed, two ended lower, by 1 and 4 meV per formula unit. "], "doubts": ["Some of these results are doubtful; see the notes after them."], "static_permittivity_normal_to_the_film": {"r²SCAN+rVV10": 17.9, "PBEsol": 18.4, "LDA": 19.2}, "static_permittivity_along_a_b_c": {"r²SCAN+rVV10": [26.5, 26.5, 43.1], "PBEsol": [27.1, 27.1, 46.1], "LDA": [27.7, 27.7, 42.9]}, "mean_static_permittivity": {"r²SCAN+rVV10": 32.0, "PBEsol": 33.4, "LDA": 32.7}, "principal_static_permittivities": {"r²SCAN+rVV10": [17.9, 35.1, 43.1], "PBEsol": [18.4, 35.8, 46.1], "LDA": [19.2, 36.1, 42.9]}, "optical_permittivity_along_a_b_c": {"PBEsol on the r²SCAN+rVV10 structure": [5.66, 5.66, 6.27], "PBEsol": [5.62, 5.62, 6.24], "LDA": [5.76, 5.76, 6.37]}, "normal to the film": {"static_permittivity's_numerical_range": {"r²SCAN+rVV10": [17.7, 18.0], "PBEsol": [18.2, 18.6], "LDA": [19.0, 19.4]}, "permittivity_between_fields_of_±1_MV_per_cm": {"r²SCAN+rVV10": 17.8, "PBEsol": 18.3, "LDA": 19.1}, "polarisation_gained_in_each_field_uC_per_cm2": {"r²SCAN+rVV10": [1.48, 1.51], "PBEsol": [1.52, 1.55], "LDA": [1.58, 1.63]}, "energy_stored_in_each_field_J_per_cm3": {"r²SCAN+rVV10": [0.73, 0.75], "PBEsol": [0.76, 0.77], "LDA": [0.79, 0.81]}}, "soft_mode_along_a_b_c_per_cm": {"r²SCAN+rVV10": [272, 272, 98], "PBEsol": [210, 210, 93], "LDA": [268, 268, 94]}, "its_share_of_the_ions'_permittivity": {"r²SCAN+rVV10": [0.17, 0.17, 0.18], "PBEsol": [0.1, 0.1, 0.22], "LDA": [0.16, 0.16, 0.15]}, "the_cell's_lowest_and_highest_optical_vibration_per_cm": {"PBEsol": [56, 858]}, "gap_eV": {"r²SCAN+rVV10": 2.91, "PBEsol": 2.53, "LDA": 2.44, "HSE06": 4.17, "dielectric-dependent hybrid": 4.15}, "dielectric-dependent_hybrid's_share_of_exact_exchange": 0.171, "space_group": {"r²SCAN+rVV10": "Imm2, whose arrangement is itself polar", "PBEsol": "Imm2, whose arrangement is itself polar", "LDA": "Imm2, whose arrangement is itself polar"}, "a_b_c_A": {"r²SCAN+rVV10": [4.567, 4.567, 3.108], "PBEsol": [4.575, 4.575, 3.096], "LDA": [4.524, 4.524, 3.079]}, "angles_deg": {"r²SCAN+rVV10": [90.0, 90.0, 84.2], "PBEsol": [90.0, 90.0, 83.8], "LDA": [90.0, 90.0, 84.5]}, "volume_per_formula_unit_A3": {"r²SCAN+rVV10": 32.24, "PBEsol": 32.21, "LDA": 31.37}, "mean_polar_shift_of_Ti_along_a_b_c_A": {"r²SCAN+rVV10": [0.073, 0.073, 0.0], "PBEsol": [0.079, 0.079, 0.0], "LDA": [0.068, 0.068, 0.0]}, "polarisation_of_the_ions'_shifts_by_formal_charges_uC_per_cm2": {"r²SCAN+rVV10": 12.0, "PBEsol": 12.9, "LDA": 11.1}, "as_a_film": {"normal_along_a_b_c": [0.71, 0.71, 0.0], "electrode's_a_c_A": {"r²SCAN+rVV10": [4.466, 3.106], "PBEsol": [4.466, 3.094], "LDA": [4.43, 3.077]}, "strain_of_a_c_that_sets_the_plane_percent": {"r²SCAN+rVV10": [-3.69, 1.68], "PBEsol": [-3.88, 1.66], "LDA": [-3.6, 1.79]}, "mean_stress_in_the_plane_GPa": {"r²SCAN+rVV10": -6.6, "PBEsol": -6.7, "LDA": -6.0}, "energy_over_the_stress-free_cell_meV_per_formula_unit": {"r²SCAN+rVV10": 53.4, "PBEsol": 55.6, "LDA": 49.8}}, "what_explains_them_in_r²SCAN+rVV10": {"by_element": {"Ti": {"mean_bond_A": 1.891, "shortest_bond_A": 1.759, "coordination": 5.0, "largest_shift_A": 0.41, "mean_PBEsol_born_charge_along_a_b_c_e": [5.26, 5.26, 5.97]}, "Sc": {"mean_bond_A": 2.098, "shortest_bond_A": 2.072, "coordination": 6.0, "largest_shift_A": 0.09, "mean_PBEsol_born_charge_along_a_b_c_e": [4.26, 4.26, 4.92]}, "O": {"largest_shift_A": 0.16, "mean_PBEsol_born_charge_along_a_b_c_e": [-2.67, -2.67, -3.04]}}, "framework's_bonds": {"ideal": 45, "lost": 0, "new": 0}, "cations_on_the_sites_beside_each_anion_vacancy": ["Ti Ti Ti"], "valence_edge": {"over_the_mean_potential_at_the_oxygen_cores_eV": 122.56, "elements'_shares": {"O": 0.98}}, "conduction_edge": {"over_the_mean_potential_at_the_oxygen_cores_eV": 125.48, "elements'_shares": {"Ti": 0.87, "O": 0.09}}}, "changes": {"from": "rutile TiO₂ with 2 Sc for Ti and 1 O vacancy in 8 formula units, in the lowest arrangement found, as a (110) film at 0% biaxial strain", "1000 over the static permittivity normal to the film": {"r²SCAN+rVV10": 3.6, "PBEsol": 2.3, "LDA": 4.3, "methods_agree_on_the_sign": "yes"}, "1000 over the mean static permittivity": {"r²SCAN+rVV10": 4.9, "PBEsol": 4.9, "LDA": 4.0, "methods_agree_on_the_sign": "yes"}, "the permittivity between fields of ±1 MV/cm normal to the film": {"r²SCAN+rVV10": -1.3, "PBEsol": -0.9, "LDA": -1.8, "methods_agree_on_the_sign": "yes"}, "the gap, in eV": {"r²SCAN+rVV10": 0.22, "PBEsol": 0.21, "LDA": 0.18, "HSE06": 0.24, "dielectric-dependent hybrid": 0.27, "methods_agree_on_the_sign": "yes"}}, "r²SCAN+rVV10_structure": {"cell_A": [[4.792, 4.792, 0.0], [4.329, -4.329, 0.0], [-4.561, -0.232, -6.216]], "fractional_positions": {"Ti": "0.3657 0.8969 0.7939; 0.0718 0.6031 0.2061; 0.8859 0.3671 0.7341; 0.2925 0.2500 0.5000; 0.6518 0.1329 0.2659; 0.8075 0.7500 0.5000", "Sc": "0.9831 0.9997 0.9994; 0.4837 0.5003 0.0006", "O": "0.3756 0.1585 0.7310; 0.3756 0.5725 0.7310; 0.0725 0.7500 0.5000; 0.1446 0.3415 0.2690; 0.1446 0.9275 0.2690; 0.1687 0.4937 0.9875; 0.8506 0.0586 0.7270; 0.8506 0.6684 0.7270; 0.5589 0.2500 0.5000; 0.9443 0.2500 0.5000; 0.6236 0.4414 0.2730; 0.3034 0.0041 0.0083; 0.6813 0.0063 0.0125; 0.6236 0.8316 0.2730; 0.7952 0.4959 0.9917"}}, "notes_on_the_results": {"doubts": ["The dopants have one of several orientations to the film, the same at every strain. In the stress-free cell, PBEsol's permittivity is 19.2 normal to this plane, and 19.2 to 59.4 over the planes that are equivalent without dopants or distortions.", "Since the film keeps the shear of its dopants' order, lengths in its plane differ by up to 3.1% in r²SCAN+rVV10 from those of an unsheared film on that electrode, whose permittivity could differ by tens of percent."]}, "run_times": ["a search with the learned potential PET-MAD, 3 runs (12 to 23 atoms): 31 to 118 s each on 16 vCPUs (AMD EPYC, Intel Xeon).", "a search with the learned potential PET-MAD (23 atoms): 119 s on 32 vCPUs (AMD EPYC).", "PBEsol relaxation in VASP, 5 runs (12 to 23 atoms): 179 to 361 s each on 16 vCPUs (AMD EPYC).", "PBEsol forces on displaced atoms in VASP, 8 runs (23 atoms): 709 to 1,301 s each on 16 vCPUs (AMD EPYC, Intel Xeon).", "r²SCAN+rVV10 relaxation in VASP, 3 runs (12 to 23 atoms): 896 to 1,038 s each on 16 vCPUs (AMD EPYC, Intel Xeon).", "PBEsol permittivity and Born charges by perturbation theory in VASP, 3 runs (23 atoms): 932 to 1,629 s each on 16 vCPUs (AMD EPYC, Intel Xeon).", "r²SCAN+rVV10 forces on displaced atoms in VASP, 8 runs (23 atoms): 752 to 1,194 s each on 16 vCPUs (AMD EPYC, Intel Xeon).", "r²SCAN+rVV10 relaxation under constant forces in VASP, 2 runs (23 atoms): 930 to 1,209 s each on 16 vCPUs (AMD EPYC, Intel Xeon).", "r²SCAN+rVV10 levels on a fine mesh in VASP (23 atoms): 452 s on 16 vCPUs (Intel Xeon).", "PBEsol relaxation under constant forces in VASP, 2 runs (23 atoms): 190 to 324 s each on 16 vCPUs (AMD EPYC).", "PBEsol levels on a fine mesh in VASP, 3 runs (23 atoms): 257 to 329 s each on 16 vCPUs (AMD EPYC).", "LDA relaxation in VASP, 3 runs (12 to 23 atoms): 295 to 507 s each on 16 vCPUs (AMD EPYC).", "LDA forces on displaced atoms in VASP, 4 runs (23 atoms): 140 to 974 s each on 16 vCPUs (AMD EPYC, Intel Xeon).", "LDA permittivity and Born charges by perturbation theory in VASP (23 atoms): 1,044 s on 16 vCPUs (Intel Xeon).", "LDA relaxation under constant forces in VASP, 2 runs (23 atoms): 229 to 254 s each on 16 vCPUs (AMD EPYC, Intel Xeon).", "LDA levels on a fine mesh in VASP (23 atoms): 316 s on 16 vCPUs (AMD EPYC).", "HSE06 single point in VASP, 2 runs (23 atoms): 594 to 711 s each on 32 vCPUs (AMD EPYC).", "dielectric-dependent hybrid single point in VASP (23 atoms): 352 s on 32 vCPUs (Intel Xeon)."]}